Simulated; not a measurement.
{"formula": "C12H16I3KMnO15", "space_group": "P1", "property": "band gap", "method": {"name": "HSE06, without phonons or spin–orbit coupling, but for the values that name the coupling", "program": "dft", "known_error": "We have no test on such magnets, and in our tests on 44 magnetic insulators of 3d metals HSE06 missed the measured gap by 0.7 eV on average."}, "notes": ["The least direct gap is taken within one spin.", "Excitations within a partly filled d shell can absorb light far below this gap.", "That is with the moments along c, and is only an estimate, since a magnet's band edges may be other states in the two methods.", "Coordinates of k are in the reciprocal axes of the conventional cell.", "The remaining notes are on the crystal's structure and ground state.", "r²SCAN+U+rVV10 can choose the wrong magnetic order, or give one to a crystal that really has none."], "caution": "The crystal's structure or ground state is in some doubt; see the notes after the results.", "structure": {"cell": {"a": 5.752, "b": 9.037, "c": 10.891, "alpha": 92.43, "beta": 92.36, "gamma": 97.21}, "sites": [["K", "1a", -0.0027, 0.0049, -0.003], ["Mn", "1a", 0.6181, 0.0968, 0.7326], ["H", "1a", 0.0656, 0.0039, 0.6996], ["H", "1a", 0.0844, 0.6407, 0.9173], ["H", "1a", 0.1377, 0.6528, 0.7157], ["H", "1a", 0.1423, 0.0216, 0.2883], ["H", "1a", 0.1585, 0.2713, 0.3025], ["H", "1a", 0.2701, 0.3443, 0.0066], ["H", "1a", 0.3975, 0.3648, 0.8149], ["H", "1a", 0.4405, 0.4218, 0.1883], ["H", "1a", 0.4835, 0.9571, 0.9577], ["H", "1a", 0.5043, -0.0106, 0.3936], ["H", "1a", 0.523, 0.3284, 0.4207], ["H", "1a", 0.463, 0.1324, 0.9658], ["H", "1a", 0.7054, 0.4957, 0.9132], ["H", "1a", 0.8357, 0.0858, 0.5025], ["H", "1a", 0.8011, 0.491, 0.6389], ["H", "1a", 0.9078, 0.7943, 0.5909], ["C", "1a", 0.2671, 0.0739, 0.5169], ["C", "1a", 0.303, 0.2167, 0.2678], ["C", "1a", 0.4292, 0.3013, 0.1663], ["C", "1a", 0.4975, 0.0923, 0.4499], ["C", "1a", 0.5049, 0.223, 0.3657], ["C", "1a", 0.6127, 0.7616, 0.7022], ["C", "1a", 0.6755, 0.2579, 0.1806], ["C", "1a", 0.738, 0.4366, 0.8268], ["C", "1a", 0.7788, 0.5484, 0.7274], ["C", "1a", 0.8719, 0.8036, 0.6893], ["C", "1a", 0.9555, 0.3576, 0.8464], ["C", "1a", 0.9758, 0.6788, 0.7549], ["O", "1a", 0.0091, 0.7207, 0.8812], ["O", "1a", 0.0809, 0.0391, 0.4531], ["O", "1a", 0.1417, 0.4362, 0.8874], ["O", "1a", 0.2263, 0.0696, 0.2213], ["O", "1a", 0.2799, 0.0951, 0.6325], ["O", "1a", 0.3373, 0.2629, 0.0467], ["O", "1a", 0.4676, 0.8482, 0.7046], ["O", "1a", 0.484, 0.0465, 0.9104], ["O", "1a", 0.5437, 0.3293, 0.7896], ["O", "1a", 0.5605, 0.6168, 0.7147], ["O", "1a", 0.6896, 0.1159, 0.5377], ["O", "1a", 0.7177, 0.2216, 0.2966], ["O", "1a", 0.8155, 0.2512, 0.1017], ["O", "1a", 0.9282, 0.9493, 0.7392], ["O", "1a", 0.9373, 0.2208, 0.8185], ["I", "1a", 0.2183, 0.5984, 0.4385], ["I", "1a", 0.498, 0.7347, 0.0816], ["I", "1a", 0.8716, 0.6737, 0.2626]], "relaxed_in": "r²SCAN+U+rVV10 (U = 1.7 eV on Mn)", "starting_structure": "a measured one from the Crystallography Open Database"}, "values": {"band_gap_eV": 2.68, "gap_type": "indirect", "valence_top_at": "zone-boundary point k = (0.5, 0, −0.5)", "conduction_bottom_at": "zone-boundary point k = (0, 0, 0.5)", "least_direct_gap_eV": 2.77, "least_direct_gap_at": "zone-boundary point k = (0.5, 0, −0.5)", "band_gap_with_spin_orbit_eV": 2.55, "sizes_of_the_largest_moments_within_atomic_spheres_μB": {"Mn": 4.29}}, "ground_state": {"method": "r²SCAN+U+rVV10", "program": "dft", "energy_above_hull_meV_per_atom": 160, "band_gap_eV": 2.0, "band_gap_with_spin_orbit_eV": 1.88, "magnetic_order": "ferromagnetic", "kind_of_order_is_decided_in_this_method": false}, "notes_on_the_results": {"notes": ["Both edges belong to the majority spin.", "The gap with spin–orbit coupling is HSE06's, less the 0.13 eV that the coupling takes from the gap in r²SCAN+U+rVV10 on this structure.", "The remaining notes are on the crystal's structure and ground state.", "The magnetic order is undecided, since the lowest states are too close to rank with confidence."]}, "run_times": {"this_property": ["HSE06 single point with band energies (48 atoms, 12 k-points, bands at 5 k-points, spin-polarised): 2.0 min on 32 vCPUs (AMD EPYC)."]}}